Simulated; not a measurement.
{"formula": "Ti4Ni2As3", "space_group": "Amm2", "property": "relaxed structure and formation energy", "method": {"name": "r²SCAN", "program": "dft", "known_error": "On compounds other than oxides and halides in our tests, it missed measured formation enthalpies by 0.06 eV per atom and volumes by 1.6% on average. Its competing phases and elements may have used any of our builds. Put on one zero, their energies agreed within 0.13 meV per atom in nine of ten, but about one magnetic run in fifty ended in another state."}, "notes": ["A learned potential took the relaxation's first steps, and DFT finished it. No distortion of lower symmetry was looked for, except any that an order of spins or orbitals brings, so the crystal may be unstable against one.", "The hull is built from a list of measured and predicted phases of these elements, in the same method. Most of those were relaxed by a learned potential and then loosely by DFT, which in a few left the potential's cell as it was.", "In our tests the cohesive energies of 22 transition metals missed by 0.4 eV per atom on average, and a compound carries its elements' errors in proportion.", "The states at the Fermi level are averaged over about 0.1 eV.", "A label such as Ti1 counts that element's sites, in the structure's order.", "The formation energy is relative to ω-Ti (lower in r²SCAN than its usual form), ferromagnetic fcc Ni and black As (not its usual form).", "Our list of phases has no other structure of this formula, so none was compared."], "values": {"formation_energy_eV_per_atom": -0.858, "energy_above_hull_meV_per_atom": 23, "cohesive_energy_eV_per_atom": 4.93, "band_gap_eV": 0.0, "states_at_fermi_level_per_eV_per_atom": 0.57, "unenhanced_sommerfeld_coefficient_mJ_per_K2_per_mol_of_atoms": 1.35, "density_g_per_cm3": 6.85, "volume_Å3_per_atom": 14.37, "magnetic_order": "none", "dimensions_of_bonding": 3, "is_polar": true, "nearest_neighbours_Å": {"Ni–As": 2.39, "Ti–As": 2.5}, "neighbours": {"Ti1": "5 As (1 at 2.53 and 4 at 2.64 Å), 6 Ti (2 at 2.84, 2 at 3.35 and 2 at 3.42 Å) and 4 Ni at 2.97 Å", "Ti2": "4 As (2 at 2.50 and 2 at 2.55 Å), 2 Ni at 2.82 Å and 6 Ti (2 at 2.84 and 4 at 2.89 Å) [TiAs₄ tetrahedron, angles 90 to 118°]", "Ti3": "5 As (2 at 2.63, 2 at 2.67 and 1 at 2.73 Å), 4 Ni (2 at 2.80 and 2 at 2.92 Å) and 6 Ti (2 at 2.89, 1 at 3.35 and 3 at 3.42 Å)", "Ni": "4 As (2 at 2.39, 1 at 2.41 and 1 at 2.42 Å), 7 Ti at 2.80 to 2.97 Å and 1 Ni at 2.92 Å [NiAs₄ tetrahedron, angles 96 to 118°]", "As1": "4 Ni at 2.39 Å and 5 Ti (2 at 2.50, 1 at 2.53 and 2 at 2.73 Å)", "As2": "2 Ni at 2.41 and 2.42 Å and 7 Ti at 2.55 to 2.67 Å"}, "lowest_mixture_of_other_formulas": [{"formula": "TiNiAs", "space_group": "Pnma", "share_of_atoms": 0.467, "formation_energy_eV_per_atom": -0.826, "structure_is_from": "the Materials Project"}, {"formula": "Ti3As2", "space_group": "Pnma", "share_of_atoms": 0.444, "formation_energy_eV_per_atom": -1.021, "structure_is_by_analogy": true}, {"formula": "TiNi3", "space_group": "P6_3/mmc", "share_of_atoms": 0.089, "formation_energy_eV_per_atom": -0.465, "structure_is_from": "the Materials Project"}], "energy_above_that_mixture_meV_per_atom": 23}, "structure": {"cell": {"a": 3.554, "b": 11.186, "c": 6.508}, "sites": [["Ti", "2a", 0, 0, 0], ["Ti", "2b", 0.5, 0, 0.3401], ["Ti", "4d", 0, 0.2026, 0.3781], ["Ni", "4e", 0.5, 0.1304, 0.7108], ["As", "2a", 0, 0, 0.6112], ["As", "4e", 0.5, 0.1688, 0.0772]], "relaxed_in": "r²SCAN", "before_relaxation": {"source": "a calculated one, made by putting other elements into a structure from the Materials Project or the Crystallography Open Database and relaxing it with the learned potential PET-OMat", "space_group": "Amm2", "cell": {"a": 3.615, "b": 11.161, "c": 6.515}, "sites": [["Ti", "2a", 0, 0, 0], ["Ti", "2b", 0.5, 0, 0.3394], ["Ti", "4d", 0, 0.2026, 0.3687], ["Ni", "4e", 0.5, 0.1302, 0.7074], ["As", "2a", 0, 0, 0.6089], ["As", "4e", 0.5, 0.1689, 0.0726]]}}, "notes_on_the_results": {"notes": ["Through their 5 As, Ti1 and Ti3 each share edges with 8 Ti and 4 Ni, and corners with 12 Ti (Ti–As–Ti 112 to 139°) and 4 Ni. Through its 4 As, Ti2 shares edges with 6 Ti and 2 Ni, and corners with 8 Ti (Ti–As–Ti 90 to 137°) and 8 Ni. Through its 4 As, Ni shares edges with 7 Ti and 1 Ni, and corners with 10 Ti and 6 Ni (Ni–As–Ni 96 to 149°).", "No lower state came from starting with parallel or opposed spins."]}, "run_times": {"relaxation_and_ground_state": ["r²SCAN single point, 9 runs (9 atoms): from 13 s (240 k-points, light settings) to 40 s (240 k-points, spin-polarised, light settings) on 4 vCPUs (AMD EPYC), summing to 3.7 min.", "r²SCAN single point, 4 runs (18 atoms, spin-polarised, light settings): from 21 s (120 k-points) to 28 s (128 k-points) on 16 vCPUs (AMD EPYC), summing to 94 s.", "r²SCAN relaxation (9 atoms, 324 k-points, 6 steps): 17 s on 16 vCPUs (AMD EPYC).", "r²SCAN single point with band energies (9 atoms, 360 k-points, bands at 289 k-points): 17 s on 16 vCPUs (AMD EPYC).", "Together these used 49 vCPU-minutes."]}}